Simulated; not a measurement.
{"formula": "Fe3Si2O8", "space_group": "P2_1/c", "property": "surface energy and band edges", "of": {"face": "(1 0 1)", "termination": "O, with O at 0.10 Å and SiO2 at 0.77 Å beneath it as cut"}, "method": {"name": "r²SCAN+U (U = 2.5 eV on Fe) on a slab", "program": "dft", "known_error": "Magnets with a gap are untested, and on ten faces of other crystals ionisation energies were on average 0.8 eV too low in r²SCAN and 0.4 eV off in HSE06, and up to 1.7 and 1.1 too low. No slab in those tests had a U."}, "notes": ["The slab was started in the crystal's magnetic order, and no other was tried at the face.", "The moments are sizes, for each element's outermost atoms, however deep those lie. Each is within a sphere whose radius is about 0.4 of its atom's shortest bond, so a change in that bond at the face changes the value by that alone.", "The cut isn't flat, but goes round some atoms.", "The cut breaks 10.5 Fe–O (1.95 to 2.06 Å) bonds per nm², for the two new faces together.", "The slab is bare and stoichiometric. A learned potential (PET-OMat) chose its cut and starting positions, from which r²SCAN+U relaxed it, with its middle held. A reconstruction may have been missed.", "The remaining notes are on the crystal's structure and ground state.", "In our tests on oxides, the gap in r²SCAN with a U missed measured ones by 0.5 eV on average, and was about as often too wide as too narrow.", "r²SCAN+U can choose the wrong magnetic order, or give one to a crystal that really has none."], "caution": "Some of these results are doubtful; see the notes after them.", "values": {"surface_energy_J_per_m2": 0.86, "ionisation_energy_eV": 6.59, "electron_affinity_eV": 5.22, "gap_at_face_eV": 1.36, "tensile_surface_stress_averaged_over_directions_N_per_m": -0.4, "outer_atoms_move_out_from_slab_middle_A": {"O": 0.11}, "moment_within_spheres_of_topmost_atoms_μB": {"Fe": {"least": 3.26, "greatest": 3.88}}, "their_moment_within_spheres_in_the_crystal_μB": {"Fe": {"least": 3.45, "greatest": 3.98}}}, "structure": {"cell": {"a": 5.808, "b": 4.834, "c": 10.199, "beta": 91.19}, "sites": [["Fe", "2a", 0, 0, 0], ["Fe", "4e", 0.2599, 0.0015, 0.7267], ["Si", "4e", 0.249, 0.5561, 0.9035], ["O", "4e", 0.0296, 0.7216, 0.8296], ["O", "4e", 0.2357, 0.2241, 0.8938], ["O", "4e", 0.2408, 0.6695, 0.0531], ["O", "4e", 0.4556, 0.695, 0.8183]], "relaxed_in": "r²SCAN+U (U = 2.5 eV on Fe)", "starting_structure": "a calculated one from the Materials Project", "slab": {"atoms": 104, "thickness_A": 20.0, "surface_cell": {"a": 4.83, "b": 11.84, "gamma": 90.0}}}, "ground_state": {"method": "r²SCAN+U", "program": "dft", "energy_above_hull_meV_per_atom": 44, "magnetic_order": "antiferromagnetic"}, "notes_on_the_results": {"notes": ["A calculation of the band edges in HSE06 failed.", "In the slab's middle, the orbitals that have a U started from the crystal's own filling. Near its faces they went on from a thinner slab's, which had started from that too. The free atoms were slightly shaken. Some or all of the outer Fe ions ended in another filling than the crystal's. The outer ions' other fillings weren't searched, and one may lie lower."]}, "run_times": {"this_property": ["The learned potential PET-OMat, first guess at the structure, which DFT may not use (26 atoms): 8 s on 4 vCPUs (Intel Xeon).", "The learned potential PET-OMat, screening and relaxations of candidate slabs, 4 runs: from 1.9 min (at most 96 atoms, 1 face) to 7.4 min (at most 96 atoms, 12 faces) on 16 vCPUs, summing to 16 min.", "r²SCAN+U relaxation in a fixed cell, 8 runs (spin-polarised): from 56 s (26 atoms, 50 k-points, 6 steps) to 6.0 min (78 atoms, 8 k-points, cell with vacuum, 6 steps) on 16 vCPUs (Intel Xeon), summing to 22 min.", "r²SCAN+U single point, 10 runs (spin-polarised): from 11 s (26 atoms, 50 k-points) to 3.6 min (104 atoms, 10 k-points, cell with vacuum) on 16 vCPUs, summing to 11 min.", "r²SCAN+U single point with band energies, 3 runs (spin-polarised): from 7 s (26 atoms, 30 k-points, bands at 1 k-point) to 6.5 min (104 atoms, 10 k-points, bands at 22 k-points, cell with vacuum) on 16 vCPUs, summing to 12 min.", "HSE06 single point with band energies (26 atoms, 30 k-points, bands at 3 k-points, spin-polarised): 2.3 min on 16 vCPUs (AMD EPYC).", "HSE06 single point (52 atoms, 6 k-points, spin-polarised, cell with vacuum): 2.7 h on 16 vCPUs (Intel Xeon).", "HSE06 single point, with its SCF unconverged, 2 runs (78 atoms, 6 k-points, spin-polarised, cell with vacuum): 15 to 26 min each on 32 vCPUs (Intel Xeon).", "Together these used 82 vCPU-hours.", "These runs were for 3 cuts of its faces together."]}}